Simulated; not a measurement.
{"formula": "K3Nb2AsSe11", "space_group": "Cc", "property": "the paramagnet's gap, local moments and mass enhancement, from its d electrons' repulsion", "method": {"name": "DFT+DMFT, starting from the crystal as relaxed in r²SCAN+rVV10", "program": "w2dynamics 1.1.5; Quantum ESPRESSO 7.5; TRIQS 4.0.2", "settings": {"double_counting": "fixed", "bands": "pbesol", "kelvin": 600, "anion_u": true}, "run_in": "PBEsol+DMFT at 600 K with a fixed double counting", "by_quantity": ["band gap: PBEsol+DMFT at 600 K with a fixed double counting, paramagnetic"], "in_general": "Dynamical mean-field theory solves open d shells' density–density repulsion by quantum Monte Carlo, without magnetic order, spin–orbit coupling or correlations between atoms. It starts from DFT, with a fixed U lowering anions' p levels. U is from linear response (±0.5 eV), and J 70% of the atom's. Gaps are mostly within 1 eV of measurement (Fe₂O₃'s is nearly doubled), γ within about threefold. Some Mott insulators stay metallic. This calculation starts from PBEsol's bands. In our tests its gaps on r²SCAN's and PBEsol's bands differed by up to about 0.8 eV, either way. On r²SCAN's its γ was lower in 9 of 10 metals, typically by 15%, and so further below measurement in 8. On r²SCAN's bands over a third of the high-spin oxides of Mn, Fe and Co didn't settle, and so got no values. On PBEsol's, the fluoride MnF₂'s gap is 2 to 4 eV too narrow. Quantum ESPRESSO gives the bands and U. TRIQS gives the orbitals and lattice sums, and w2dynamics the Monte Carlo, which TRIQS repeats. Our own scripts run the loop, fit the self-energy, and derive gaps, masses and γ.", "caveats": ["A broad band may give none, though it holds many states. The gap is found from a self-energy that is continued from imaginary frequencies, so gaps that differ by under about 0.4 eV may differ only by noise.", "Hund's coupling, the double counting and the use of a U on anions were chosen here to suit measured gaps, masses and heat capacities, perhaps including this crystal's."]}, "structure": {"cell": {"a": 14.928, "b": 12.868, "c": 9.944, "beta": 100.68}, "sites": [["K", "4a", 0, 0.0687, 0], ["K", "4a", 0.1174, 0.4192, 0.7527], ["K", "4a", 0.2453, 0.0758, 0.6643], ["Nb", "4a", 0.1996, 0.2265, 0.2715], ["Nb", "4a", 0.3851, 0.2927, 0.0865], ["As", "4a", 0.4619, 0.1501, 0.8164], ["Se", "4a", 0.0391, 0.1704, 0.6717], ["Se", "4a", 0.0881, 0.3115, 0.0707], ["Se", "4a", 0.1184, 0.3494, 0.4265], ["Se", "4a", 0.127, 0.0751, 0.3305], ["Se", "4a", 0.2031, 0.2017, 0.0107], ["Se", "4a", 0.2995, 0.4658, 0.0251], ["Se", "4a", 0.3088, 0.4064, 0.2503], ["Se", "4a", 0.3334, 0.2465, 0.4824], ["Se", "4a", 0.3695, 0.1548, 0.293], ["Se", "4a", 0.393, 0.3168, 0.8251], ["Se", "4a", 0.3957, 0.0916, 0.0096]], "relaxed_in": "r²SCAN+rVV10", "starting_structure": "a measured one from the Crystallography Open Database"}, "values": {"paramagnet's_state_by_DMFT_(insulator_semimetal_bad_metal_damped_metal_or_Fermi_liquid)": "insulator", "paramagnet's_gap_by_DMFT_in_eV": 1.4, "magnetic_ions'_share_of_the_states_at_the_poorer_edge_of_the_gap_by_DMFT_taken_as_0_if_there_is_no_gap_or_a_wide_band_sets_it_in_%": 0, "mass_enhancement_by_DMFT": null, "electronic_heat_capacity_coefficient_γ_by_DMFT_per_formula_unit_in_mJ/(mol_K²)": null, "paramagnet's_largest_lasting_local_moment_along_one_axis_by_DMFT_in_μB": 0.1, "largest_instantaneous_local_moment_along_one_axis_by_DMFT_in_μB": 1.67}, "notes_on_the_results": {"notes": ["DFT+DMFT of the paramagnet at 600 K, by w2dynamics and TRIQS on Quantum ESPRESSO's PBEsol bands without spin. A fixed U, from linear response in other compounds, acts on the p shells: 2 eV on As and 3 eV on Se. The d shells have U from linear response and J at 70% of the free atom's: 2.9 and 0.48 eV for Nb1; 2.9 and 0.48 eV for Nb2. The double counting is fixed at the bands' own d counts, which holds the shells near those, in place of the density's feedback.", "The paramagnet is an insulator, with a gap of 1.4 eV, where the bands have a gap of 1.5 eV. In their nearest 0.5 eV, the main bodies of states are 2% Nb1 d and 4% Nb2 d on the filled side and 32% Nb1 d and 23% Nb2 d on the empty one.", "Nb1's d shell holds 3.90 electrons with its share of the bonds (3.93 in the bands), and that number fluctuates by ±1.15. Electrons in each orbital: 0.68; 0.70; 0.82; 0.84; 0.87.", "Nb1's moment is 1.67 μB at any instant, as a root mean square along one axis, and 0.07 μB of that lasts rather than being screened. Its d states peak at about −2.4 and +1.1 eV from the middle of the gap.", "Nb2's d shell holds 3.89 electrons with its share of the bonds (3.91 in the bands), and that number fluctuates by ±1.14. Electrons in each orbital, lowest level first: 0.67; 0.73; 0.76; 0.85; 0.89.", "Nb2's moment is 1.67 μB at any instant, as a root mean square along one axis, and 0.00 μB of that lasts rather than being screened. Its d states peak at about −2.3 and +1.3 eV from the middle of the gap. Peaks that lie over 1 eV away are rough, and may merge. A broad band may give none, though it holds many states. The gap is found from a self-energy that is continued from imaginary frequencies, so gaps that differ by under about 0.4 eV may differ only by noise."]}, "run_times": {"this_calculation": ["Quantum ESPRESSO, DFPT@PBEsol linear-response Hubbard U with its ground state (34 atoms, 2 perturbed atoms, coarse k- and q-meshes): 57 min on 16 vCPUs (AMD EPYC)."]}}